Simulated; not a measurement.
{"formula": "PdAg3", "space_group": "I4/mmm", "property": "relaxed structure and formation energy", "method": {"name": "r²SCAN", "program": "dft", "known_error": "On alloys and other crystals with few anions or none in our tests, it missed measured formation enthalpies by 0.05 eV per atom and volumes by 1.5% on average. Its competing phases and elements may have used one too. Put on one zero, their energies agreed within 0.13 meV per atom in nine of ten, but about one magnetic run in fifty ended in another state."}, "notes": ["A learned potential took the relaxation's first steps, and DFT finished it. No distortion of lower symmetry was looked for, except any that an order of spins or orbitals brings, so the crystal may be unstable against one.", "The hull is built from a list of measured and predicted phases of these elements, in the same method. Most of those were relaxed by a learned potential and then loosely by DFT, which in a few left the potential's cell as it was.", "In our tests the cohesive energies of 22 transition metals missed by 0.4 eV per atom on average, and a compound carries its elements' errors in proportion.", "The states at the Fermi level are averaged over about 0.1 eV.", "A label such as Ag1 counts that element's sites, in the structure's order.", "The formation energy is relative to fcc Pd (ferromagnetic in r²SCAN, unlike the real metal; the moments lower that metal by about 10 meV per Pd atom) and fcc Ag.", "The relaxed crystal is itself among the listed phases, one from the Materials Project."], "values": {"formation_energy_eV_per_atom": -0.07, "energy_above_hull_meV_per_atom": 0, "cohesive_energy_eV_per_atom": 3.25, "band_gap_eV": 0.0, "states_at_fermi_level_per_eV_per_atom": 0.26, "unenhanced_sommerfeld_coefficient_mJ_per_K2_per_mol_of_atoms": 0.61, "density_g_per_cm3": 10.76, "volume_Å3_per_atom": 16.59, "magnetic_order": "none", "dimensions_of_bonding": 3, "is_polar": false, "nearest_neighbours_Å": {"Ag–Ag": 2.85, "Pd–Ag": 2.85}, "neighbours": {"Pd": "12 Ag (8 at 2.85 and 4 at 2.88 Å) [cuboctahedron]", "Ag1": "8 Ag at 2.85 Å and 4 Pd at 2.88 Å [cuboctahedron]", "Ag2": "4 Pd at 2.85 Å and 8 Ag (4 at 2.85 and 4 at 2.88 Å) [cuboctahedron]"}, "lowest_mixture_of_other_formulas": [{"formula": "Pd3Ag8", "space_group": "C2/m", "share_of_atoms": 0.786, "formation_energy_eV_per_atom": -0.075, "structure_is_from": "Alexandria"}, {"formula": "PdAg5", "space_group": "Cmmm", "share_of_atoms": 0.214, "formation_energy_eV_per_atom": -0.052, "structure_is_from": "Alexandria"}], "energy_above_that_mixture_meV_per_atom": 0}, "structure": {"cell": {"a": 4.075, "c": 7.993}, "sites": [["Pd", "2a", 0, 0, 0], ["Ag", "2b", 0, 0, 0.5], ["Ag", "4d", 0, 0.5, 0.25]], "relaxed_in": "r²SCAN", "before_relaxation": {"source": "a calculated one from the Materials Project", "space_group": "I4/mmm", "cell": {"a": 4.069, "c": 8.041}, "sites": [["Pd", "2a", 0, 0, 0], ["Ag", "2b", 0, 0, 0.5], ["Ag", "4d", 0, 0.5, 0.25]]}}, "notes_on_the_results": {"notes": ["Another structure of this formula, one built by analogy with a form of PdCu₃, in space group P4/mmm, lies 5 meV per atom below the crystal, which counts as a tie, and has nearly the same volume.", "No lower state came from starting with parallel spins."]}, "run_times": {"relaxation_and_ground_state": ["The learned potential PET-MAD, first guess at the structure, which DFT may not use (4 atoms): 14 s on 4 vCPUs (Intel Xeon).", "r²SCAN single point, 4 runs (4 atoms): from 3 s (432 k-points, light settings) to 12 s (432 k-points, spin-polarised, light settings) on 4 vCPUs, summing to 23 s.", "r²SCAN relaxation, 2 runs (4 atoms, 6 steps): 8 s (600 k-points) and 14 s (3,456 k-points) on 4 vCPUs.", "r²SCAN single point with band energies (4 atoms, 800 k-points, bands at 301 k-points): 12 s on 4 vCPUs (Intel Xeon Platinum 8488C).", "Together these used 4.7 vCPU-minutes."]}}